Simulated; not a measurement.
{"formula": "SrCrO4", "space_group": "P2_1/c", "property": "dielectric response", "method": {"name": "r²SCAN perturbation theory, at 0 K", "program": "dft", "known_error": "In our tests against measurements, in r²SCAN, electronic permittivities under 5, in transition metals' compounds, were typically 10% off (4 crystals), and static ones under 20 were 4% off (85, mostly measured at room temperature)."}, "notes": ["The indices and the reflectance, at normal incidence, hold well below the gap and above the vibrations, and the polarisability is by Clausius and Mossotti's relation. A single permittivity is a mean over directions, and the single index and the reflectance follow from the mean electronic permittivity. The principal indices are listed lowest first, and the birefringence is their spread.", "Tensors have x along a and y in the plane of a and b, and a Born tensor is that of the atom at its site's listed position, with a row for each direction of the field. An element's sites are numbered in the structure's order.", "The listed frequencies are harmonic, at Γ and transverse, with each degenerate set given once. Stability away from Γ wasn't calculated.", "The remaining notes are on the crystal's structure and ground state.", "In a chromate or an alkali metal's vanadate, the gap in r²SCAN can be too wide, as four were by 15 to 23% in our tests."], "structure": {"cell": {"a": 6.734, "b": 7.392, "c": 8.595, "beta": 126.57}, "sites": [["Sr", "4e", 0.1709, 0.1578, 0.2731], ["Cr", "4e", 0.3119, 0.6652, 0.1971], ["O", "4e", 0.1199, 0.6618, 0.6197], ["O", "4e", 0.2003, 0.5046, 0.2568], ["O", "4e", 0.33, 0.6019, 0.0238], ["O", "4e", 0.4071, 0.2202, 0.1217]], "relaxed_in": "r²SCAN", "starting_structure": "a measured one from the Crystallography Open Database"}, "values": {"static_permittivity": 9.04, "electronic_permittivity": 3.38, "ionic_permittivity": 5.66, "refractive_index": 1.84, "principal_refractive_indices": [1.811, 1.821, 1.886], "birefringence": 0.075, "reflectance_below_the_gap": 0.087, "electronic_polarisability_Å3_per_formula_unit": 9.08, "static_permittivity_tensor": [[10.7, 0, 0.63], [0, 8.05, 0], [0.63, 0, 8.36]], "electronic_permittivity_tensor": [[3.56, 0, 0.01], [0, 3.32, 0], [0.01, 0, 3.28]], "born_charges_e": [{"site": "Sr", "mean": 2.82, "tensor": [[3.0, 0.43, 0.03], [-0.03, 2.76, -0.1], [-0.01, -0.27, 2.71]]}, {"site": "Cr", "mean": 3.07, "tensor": [[3.36, -0.25, -0.01], [-0.03, 2.97, 0.1], [-0.01, 0.05, 2.9]]}, {"site": "O1", "mean": -1.58, "tensor": [[-1.49, -1.01, -0.4], [-0.95, -2.08, -0.47], [-0.34, -0.36, -1.17]]}, {"site": "O2", "mean": -1.47, "tensor": [[-1.71, -0.81, 0.27], [-0.99, -1.98, 0.31], [0.28, 0.41, -0.72]]}, {"site": "O3", "mean": -1.42, "tensor": [[-1.6, 0.5, 0.94], [0.39, -0.92, -0.6], [0.92, -0.47, -1.74]]}, {"site": "O4", "mean": -1.42, "tensor": [[-1.55, 0.28, -0.84], [0.38, -0.75, 0.52], [-0.84, 0.49, -1.97]]}], "infrared_active_frequencies_cm-1": [77, 86, 104, 109, 119, 134, 137, 145, 151, 157, 165, 190, 195, 205, 216, 340, 349, 358, 386, 392, 399, 404, 415, 444, 462, 886, 889, 921, 923, 925, 939, 956, 965], "permittivity_that_each_adds": [0.05, 0.46, 0.07, 0.02, 1.01, 0.28, 0.2, 0.86, 1.25, 0.31, 0.01, 0.2, 0.1, 0.04, 0.13, 0.0, 0.01, 0.01, 0.01, 0.01, 0.0, 0.0, 0.03, 0.02, 0.0, 0.1, 0.17, 0.03, 0.0, 0.18, 0.01, 0.11, 0.0], "other_optical_frequencies_cm-1": [61, 68, 79, 95, 96, 109, 114, 118, 124, 127, 134, 160, 163, 179, 187, 197, 197, 204, 350, 361, 368, 379, 382, 406, 413, 419, 443, 449, 900, 912, 914, 926, 934, 937, 959, 973], "highest_polar_longitudinal_frequency_cm-1": 1016}, "measured": ["Measured: highest zone-centre phonon 970 cm⁻¹ (single crystal, Raman spectroscopy).", "Measured: refractive index 2.01."], "ground_state": {"method": "r²SCAN", "program": "dft", "energy_above_hull_meV_per_atom": 0, "magnetic_order": "none"}, "notes_on_the_results": {"notes": ["Of the 5.66 that the ions add to the mean permittivity, 1.25 comes from the vibration at 151 cm⁻¹ (kinetic energy 55% Sr and 35% O), 1.01 from that at 119 cm⁻¹ (55% O, 32% Sr and 13% Cr) and 0.86 from that at 145 cm⁻¹ (49% O, 35% Sr and 16% Cr). The lowest vibration that adds 0.1 or more is at 86 cm⁻¹ (53% Sr, 33% O and 14% Cr), and adds 0.46. The polar vibrations' mean frequency, weighted by what each adds and taken over inverse squares, is 139 cm⁻¹.", "The lowest optical vibration's kinetic energy is 62% Sr and 29% O, and the highest one's 69% O and 31% Cr.", "The structure's symmetry forbids piezoelectricity."]}, "run_times": {"this_property": ["r²SCAN DFPT Γ-point phonons, permittivity and Born charges with their ground state (24 atoms, 36 k-points, further k-points of its own for the field's response): 3.1 min on 16 vCPUs (AMD EPYC)."]}}